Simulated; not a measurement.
{"formula": "Pu2Cl5", "space_group": "C2/c", "property": "effective masses", "method": {"name": "r²SCAN+rVV10 without spin–orbit coupling or phonons, as the bare bands' conductivity masses, averaged over each edge's carriers at 300 K", "program": "The DFT code and BoltzTraP2 26.3.1"}, "notes": ["A carrier's mass is the harmonic mean over directions.", "The distance to the next band is the least at one k-point, among the states within 0.1 eV of the edge.", "A density-of-states mass is that of one band with both spins which would hold as many carriers.", "The moments are held in their order, which a real crystal may have lost at 300 K. Another order, even of nearly the same energy, can halve or double a heavy mass.", "Values are capped at 50 mₑ. A heavier mass is only rough, and the interpolation's noise can make it far too light.", "In reality an actinide's 5f bands are much changed by spin–orbit coupling and by correlation, which are left out, so the figures for any edge that is made of them are only a rough guide.", "Coordinates of k are in the reciprocal axes of the conventional cell.", "The remaining notes are on the crystal's structure and ground state.", "A partly filled 5f shell has several states in r²SCAN, and a calculation can end in one that is up to 0.1 eV per atom above the lowest, with another gap and another ranking of the magnetic orders. In our tests, r²SCAN put plutonium's dihalides, Pu₂Cl₅ and Pu₂Br₅ 50 to 150 meV per atom below mixtures of the metal and the trihalide. That is doubtful, since a study of the phase diagram of Pu and PuCl₃ found no lower chloride (Los Alamos report LADC-5728).", "r²SCAN puts the filled 5f levels of plutonium too high and the empty ones too low, so the real gap may be much wider than r²SCAN's, as it was by 1.5 to 2 eV in our tests of three dioxides.", "r²SCAN+rVV10 can choose the wrong magnetic order, or give one to a crystal that really has none."], "caution": "Some of these results are doubtful; see the notes after them.", "structure": {"cell": {"a": 15.157, "b": 6.415, "c": 7.323, "beta": 97.52}, "sites": [["Pu", "8f", 0.1143, 0.2255, 0.0805], ["Cl", "4e", 0, 0.9252, 0.25], ["Cl", "8f", 0.0851, 0.3742, 0.4304], ["Cl", "8f", 0.2186, 0.0793, 0.8117]], "relaxed_in": "r²SCAN+rVV10", "starting_structure": "a calculated one from the Open Quantum Materials Database"}, "values": {"electron_mass_mₑ": 39, "electron_masses_by_direction_mₑ": {"at 14° from the normal to the bc plane": 17, "at 14° from c": "over 50", "along b": "over 50"}, "electron_density_of_states_mass_mₑ": 17, "effective_density_of_conduction_states_at_300_K_per_cm3": 1.8e+21, "conduction_bottom_at": "Γ", "distance_to_the_next_conduction_band_of_its_spin_eV": 0.0, "distance_to_the_conduction_bottom_of_the_other_spin_eV": 1.96, "hole_mass_mₑ": 44, "hole_masses_by_direction_mₑ": {"at 10° from [10−1]": 28, "at 28° from [101]": 39, "along b": "over 50"}, "hole_density_of_states_mass_mₑ": 14, "effective_density_of_valence_states_at_300_K_per_cm3": 1.3e+21, "valence_top_at": "near k = (1, 0.4, 0)", "distance_to_the_next_valence_band_of_its_spin_eV": 0.0, "distance_to_the_valence_top_of_the_other_spin_eV": "over 3"}, "ground_state": {"method": "r²SCAN+rVV10", "program": "dft", "energy_above_hull_meV_per_atom": 0, "magnetic_order": "ferromagnetic"}, "notes_on_the_results": {"notes": ["Electrons, whose edge lies at Γ: 17.3 mₑ at 14° from the normal to the bc plane, 75 at 14° from c and 210 along b, with a harmonic mean of 39.4. Their density-of-states mass, that of one band with both spins which would hold as many carriers as all their valleys do, is 17.3 mₑ. At the edge's own wavevector, the next band of its spin lies 0.08 eV higher. Among the states within 0.1 eV of the edge, that vertical distance falls to zero. The other spin's edge lies about 1.96 eV higher.", "Holes, whose edge lies at a point near k = (1, 0.4, 0): 28.5 mₑ at 10° from [10−1], 38.7 at 28° from [101] and 140 along b, with a harmonic mean of 43.9. Their density-of-states mass, that of one band with both spins which would hold as many carriers as all their valleys do, is 14.1 mₑ. At the edge's own wavevector, the next band of its spin lies 0.07 eV lower. Among the states within 0.1 eV of the edge, that vertical distance falls to zero. The other spin's edge lies about 3.67 eV lower.", "The gap of these bands, 0.17 eV, is well under HSE06's, 0.43, so their edges may be other states than the real ones, or have other shapes.", "The interpolation failed our checks on a uniform k-mesh of 162 points, so these masses are from one of 480, with any finer points near the band edges.", "The remaining notes are on the crystal's structure and ground state.", "The ground state's moments on plutonium are the spins alone, without the orbital moments that spin–orbit coupling brings. The real moments on plutonium, and their order, may be quite different, or they may vanish."], "on_the_method": {"known_error": "We have no test on magnets or on bands as narrow as its electrons' and holes', whose masses depend strongly on the functional, and whose real carriers often hop as small polarons."}}, "run_times": {"this_property": ["r²SCAN+rVV10 single point with band energies, 11 runs (14 atoms, 120 k-points, spin-polarised): from 1.9 min (bands at 9 k-points) to 4.7 min (bands at 505 k-points) on 16 vCPUs, summing to 31 min.", "BoltzTraP2, band interpolation and Boltzmann transport, 2 runs (14 atoms, 12 bands): 5 s (148 irreducible k-points) and 11 s (611 irreducible k-points) on 4 vCPUs (Intel Xeon).", "Together these used 8.3 vCPU-hours."]}}